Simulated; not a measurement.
{"film": "amorphous In–Zn oxide (In:Zn = 1:1)", "defect": "an oxygen vacancy", "method": "Plane-wave PAW DFT in VASP 6.6.1, with the potentials In_d, Ga_d_GW, Zn, O and H, at 450 eV, in a periodic amorphous cell of about 72 metal atoms, made self-consistent at the one k-point (¼, ¼, ¼). Each run begins with a rough one in PBEsol, which in a charged cell gives a BRMIX warning, as it starts from neutral atoms. Every run is a single point at a structure that r²SCAN relaxed in our DFT code, in a cell that a learned potential had quenched. A defect's structure is a minimum from a search about one site. It needn't be the lowest there, nor its charge the stable one. The cell has one defect for about 100 O, and a uniform background cancels any charge. Its O are matched to the perfect film's by the least movement, which also names any vacant site, and a distance from the defect is from the nearest of that site and its H. r²SCAN and LAK are meta-GGAs, and HSE06 is a screened hybrid. A shift is a core electron's binding energy, as XPS sees it, less its element's mean in the perfect cell. An initial-state shift has no hole, and is that of the depth of r²SCAN's 1s level, for the metals too. A shift with the hole comes from the cost in total energy of taking an electron from one atom's O 1s, In 3d, Ga 2p or Zn 2p shell and out of the cell, while the valence electrons relax, without spin, and the atoms and the other core electrons are held. That cost less the 1s level's depth is set against its mean over eight O, or two atoms of that metal, drawn at random from the perfect cell, and the difference is added to the initial-state shift. A defect's cell is aligned with the perfect one on the levels of the half of the atoms that lie furthest from the defect. The atoms described are any hydroxyl's O, the nearest metal to any H on metal and, where electrons are trapped, the nearby metal or pair of metals whose spheres gain most s electrons in r²SCAN. Beside an H, those must also match the metals that hold the electrons in our DFT code. If that leaves no O or no metal, the most changed one is added, which is that within 4 Å whose 1s level the defect moves most, up or down. In, Ga and Zn count as bonded to O within 2.65, 2.35 and 2.5 Å, and to H within 2.45, 2.2 and 2.25, and H to O within 1.3.", "film's_making": "The film is modelled by 7 cubic, periodic and stoichiometric cells of 162 atoms, with no surface and no hydrogen of their own. A learned potential cooled each from a melt, at 10 K/ps from 1,900 to 700 K, at no pressure. 5 more of this film's cells were dropped for beginning to crystallise. r²SCAN relaxed the cells to zero pressure, though a cube keeps a shear stress of about 1 GPa, and aged them: it put a vacancy (neutral, and +2) or a proton at each O, or a hydride beside each metal atom, relaxed, undid that and relaxed again, and kept any form that was over 0.04 eV lower with no O–O or metal–metal bond. A wider search can still find lower ones. A sputtered or ALD film isn't made so, and its structure may differ.", "known_errors": "An initial-state shift can have the wrong sign beside a defect: in our first 450 or so defects, r²SCAN's hole added 0.4 to 1.0 eV at a hydroxyl, and took 0.3 to 1.0 eV from a metal with trapped electrons, 0.2 ± 0.1 from a hydride's metal and 0.1 ± 0.2 from an O beside a vacancy. Beside a charged defect that was alone, with no free carriers, the shifts would be roughly 0.2 eV higher for each positive charge and lower for each negative one, which can be 100% of them, and that isn't added. The few drawn atoms leave the zero of the shifts with a hole unsure by about 0.04 eV, or 8% of a shift of 0.5 eV. In five defects' cells, a cutoff of 600 eV or four k-points moved r²SCAN's shifts by at most 0.01 eV, or 2% of their mean size. Between gases, such shifts were within about 5% of those of PySCF with all electrons, though each metal had only two or three gases. No larger cell was tried, and no second code has repeated a film.", "lab_check": "Against hydroxyls' measured O 1s shifts in eight crystalline hydroxides and oxyhydroxides, r²SCAN's were 14% (0.16 eV) off on average, mostly too small, which passes our bar of 25%. LAK's and HSE06's were 12% off. In amorphous InGaZnO₄, ZnGa₂O₄ and ZnAl₂O₄, seven separations of O 1s from a metal's line, less the same in that metal's own oxide, were 92% (0.23 eV) off in r²SCAN, which misses that bar, though the sources themselves scatter by 0.1 to 0.3 eV. The shifts of metal–metal bonds in GaSe and InSe had the right sign and were 33% too small, but are too few for a test. No shift at a vacancy or a hydride was checked.", "series": "XPS shifts: oxygen vacancies in amorphous In–Zn oxide (In:Zn = 1:1)", "cell": {"name": "cell 6, site 132", "atoms_with_no_defect": "In36 Zn36 O90", "side_Å": 12.78, "film's_density_g/cm³": 6.32}, "charge": "+2", "metals_about_the_vacant_site_in_the_perfect_film": "In2Zn2", "atoms_within_4_Å_of_the_defect_or_described_below,_by_their_numbers_in_this_cell,_xyz_in_Å": "the vacant site: 0.00 0.00 0.00; O 92: 1.43 -0.51 0.54; Zn 53: -0.07 -1.63 1.29; Zn 55: 1.07 -1.07 -1.62; In 31: 1.05 1.25 1.65; O 73: -1.00 1.13 2.03; O 87: -0.55 -2.17 -1.67; In 9: -2.60 0.59 0.86; O 78: -2.11 -1.48 1.26; O 140: 1.06 2.84 0.28; O 72: -3.05 -0.29 -1.11; In 10: -1.70 -0.69 -2.72; O 112: 0.40 -0.12 -3.27; Zn 63: -0.88 3.27 -0.10; O 159: -2.62 2.36 -0.24; O 89: 0.32 -3.48 0.81; O 99: 2.90 -1.56 -1.62; In 27: 3.57 -0.79 0.36; O 80: -0.15 -1.89 3.31; Zn 44: -1.28 -3.66 -0.41; O 132: 1.07 0.64 3.75", "atoms": [{"line": "O 1s of atom 92", "is": "the most changed O within 4 Å", "neighbours_(and_how_many_O_each_metal_has)": "Zn at 2.02 Å (4 O), In at 2.12 Å (5 O), In at 2.16 Å (5 O), Zn at 2.26 Å (4 O)", "from_the_defect_Å": 1.61, "in_the_perfect_film": "In at 2.05 Å (5 O), Zn at 2.16 Å (5 O), In at 2.18 Å (6 O), In at 2.22 Å (6 O)", "moved_from_there_Å": 1.37, "initial-state_shift_in_r²SCAN_eV": 1.1, "of_which_the_change_from_the_perfect_film_eV": 1.06, "shift_with_the_hole_eV": {"r²SCAN": 0.97, "LAK": 1.03, "HSE06": 1.05}}, {"line": "In 3d of atom 27", "is": "the most changed metal within 4 Å", "neighbours": "O at 2.06, 2.07, 2.16, 2.23 and 2.31 Å; nearest metal Zn at 3.20 Å", "from_the_defect_Å": 3.67, "in_the_perfect_film": "O at 2.05, 2.05, 2.05, 2.26 and 2.32 Å; nearest metal In at 3.27 Å", "moved_from_there_Å": 0.16, "initial-state_shift_in_r²SCAN_eV": 0.66, "of_which_the_change_from_the_perfect_film_eV": 0.68, "shift_with_the_hole_eV": {"r²SCAN": 0.58, "LAK": 0.6, "HSE06": 0.66}}], "other_atoms_within_4_Å": {"columns": "the atom (and its neighbours), its distance from the defect in Å, its initial-state shift in r²SCAN, and the change in that from the perfect film, in eV", "rows": ["Zn 53 (4 O, was 5 O) 2.08 0.42 0.57", "Zn 55 (4 O) 2.22 0.72 0.64", "In 31 (5 O, was 6 O) 2.32 0.40 0.31", "O 73 (In3) 2.53 -0.01 0.45", "O 87 (InZn3) 2.79 0.57 0.44", "In 9 (5 O, was 6 O) 2.81 0.04 0.45", "O 78 (In2Zn2) 2.87 0.28 0.48", "O 140 (InZn3) 3.04 0.40 0.14", "O 72 (In2Zn2) 3.26 0.04 0.25", "In 10 (5 O) 3.28 0.36 0.15", "O 112 (InZn3) 3.30 0.33 0.26", "Zn 63 (4 O) 3.39 -0.10 0.02", "O 159 (InZn3) 3.53 0.03 0.22", "O 89 (In2Zn2) 3.59 -0.11 0.09", "O 99 (In2Zn2) 3.67 0.53 0.11", "O 80 (In3Zn) 3.81 0.06 0.41", "Zn 44 (4 O) 3.89 0.23 0.11", "O 132 (In4) 3.95 0.23 0.41"]}, "initial-state_shifts_in_r²SCAN_of_the_cell's_89_O": {"mean_change_from_the_perfect_film_of_the_12_within_4_Å_eV": 0.36, "greatest_eV": {"here": 1.1, "at_the_same_sites_in_the_perfect_film": 0.5}, "number_over_+0.8_eV": {"here": 1, "at_the_same_sites_in_the_perfect_film": 0}}, "rough_addition_to_the_shifts_beside_the_defect_if_it_were_alone,_with_no_background_or_free_carriers,_as_a_point_charge_in_the_film's_calculated_static_permittivity_eV": 0.36, "mean_seconds_for_one_hole_on_16_vCPUs,_with_the_last_two_starting_from_r²SCAN's_orbitals": {"the start in PBEsol": 294, "r²SCAN": 370, "LAK": 519, "HSE06": 1876}, "run_times": ["r²SCAN ground state, with core levels and field gradients, in VASP, 2 runs (161 to 162 atoms): 517 to 554 s each on 16 vCPUs (AMD EPYC, Intel Xeon).", "single points with a core hole in r²SCAN, then LAK, then HSE06, in VASP, 2 runs (161 atoms): 2,703 to 3,416 s each on 16 vCPUs (Intel Xeon).", "LAK ground state, with core levels and field gradients, in VASP (161 atoms): 722 s on 16 vCPUs (AMD EPYC).", "HSE06 ground state, with core levels and field gradients, in VASP (161 atoms): 2,316 s on 16 vCPUs (Intel Xeon)."]}